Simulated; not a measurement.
{"formula": "CdSe", "space_group": "P6_3mc", "property": "a dopant's or impurity's charge states, levels and formation energy", "of": {"defect": "Mg on Cd's site"}, "series": ["Guests on Cd's site in CdSe (P6_3mc)", "Mg on Cd's site in different crystals"], "results": {"r²SCAN+rVV10": {"method": {"name": "r²SCAN+rVV10 supercell at one k-point, searched from several starting structures in PBEsol, corrected for its size, and set against HSE06's band edges, with the energies of the states that are stable or nearly so from a larger supercell of 96 atoms at four k-points", "program": "VASP 6.6.1 for the supercells and the alignment of the band edges, and our DFT code for the host's permittivities, gap in HSE06 and competing phases, with our own scripts for the search, the relaxations and the size correction", "known_error": "As it's run here, against 16 measured levels of s and p elements on a site (12 in Si or Ge), this method was 0.09 eV off on average, or 7% of the gap (34% at worst), where guessing mid-gap is 31% off. That passed our mark. It gave no value for 2 more. The tests of the method as it's run here weren't blind: the calculation, and our rules for which values count, were refined after results on those cases had been seen, though nothing was fitted to them. Formation energies were checked only for 8 interstitial 3d metals in Si, and were 0.43 eV (16%) from measured ones on average, and mostly too low.", "formation_energies": "They are VASP's, all raised by 0.05 eV, which is our DFT code's difference from it on single points at a charge of 0, each with its own elements. That is because VASP's PAW files here are lighter."}, "values": {"host_band_gap_in_HSE06_eV": 1.58, "stable_charges": [0], "transition_levels": [], "formation_energy_with_fermi_level_at_valence_band_top_eV": {"0": 0.06}, "formation_energy_with_fermi_level_in_mid_gap_eV": 0.06, "growth_for_these_energies": {"favours_the_defect": "most", "chemical_potentials_from_elements_at_0_K_eV": {"Mg": -1.49, "Cd": 0.0}, "in_equilibrium_with": ["solid MgSe from the Materials Project"]}}, "bader_charges": {"method": "Bader's partition of r²SCAN+rVV10's density in our DFT code, on VASP's structures and spins, in units of e. They are usually much smaller than formal charges.", "by_the_cell's_charge": {"0": {"guest": 1.65, "atom_that_it_replaces": 0.82, "nearest_neighbours": [{"element": "Se", "count": 4, "mean_charge": -1.03, "in_the_perfect_crystal": -0.82}]}}}, "second_code": {"method": "Our DFT code repeated the stable states in r²SCAN+rVV10 as single points on VASP's structures and spins, with its own PAW files and its own energies of the elements. It then searched each for a lower electronic state, with the spin free and the atoms held. The structures, the band edges, any change in a larger supercell and any hydrogen-like estimate are taken from the first calculation, so those aren't checked.", "formation_energy_from_the_elements_in_mid_gap": {"VASP_eV": -1.48, "dft_eV": -1.43, "difference_as_percent": 3.2}, "search_by_charge": {"0": "It found no state more than 0.05 eV lower."}}}, "HSE06": {"method": {"name": "HSE06 supercell at one k-point, with the atoms relaxed from where r²SCAN+rVV10 left them after a search in PBEsol, and corrected for its size, with r²SCAN+rVV10's changes of energy in a larger supercell of 96 atoms at four k-points", "program": "Our DFT code, after the semilocal runs in VASP 6.6.1, with our own scripts for the search, the relaxations and the size correction", "known_error": "As it's run here, against 18 measured levels of s and p elements on a site (13 in Si or Ge), this method was 0.08 eV off on average, or 9% of the gap (36% at worst), and mostly too high, where guessing mid-gap is 32% off. That passed our mark. The tests of the method as it's run here weren't blind: the calculation, and our rules for which values count, were refined after results on those cases had been seen, though nothing was fitted to them."}, "values": {"host_band_gap_eV": 1.58, "stable_charges": [0], "transition_levels": []}}, "DD-RSH-CAM": {"method": {"name": "DD-RSH-CAM supercell at one k-point, with the atoms relaxed from where r²SCAN+rVV10 left them after a search in PBEsol, and corrected for its size, with r²SCAN+rVV10's changes of energy in a larger supercell of 96 atoms at four k-points", "program": "Our DFT code, after the semilocal runs in VASP 6.6.1, with our own scripts for the search, the relaxations and the size correction", "known_error": "As it's run here, against 16 measured levels of s and p elements on a site (13 in Si or Ge), this method was 0.10 eV off on average, or 10% of the gap (42% at worst), and mostly too high, where guessing mid-gap is 31% off. That passed our mark. It gave no value for 2 more. The tests of the method as it's run here weren't blind: the calculation, and our rules for which values count, were refined after results on those cases had been seen, though nothing was fitted to them."}, "values": {"host_band_gap_eV": 2.1, "stable_charges": [0], "transition_levels": []}}}, "agreement": "The functionals r²SCAN+rVV10, HSE06 and DD-RSH-CAM agree that this defect stays neutral, with no donor or acceptor level. These results aren't independent: the hybrids start from r²SCAN+rVV10's structures and spins, or from each other's, and try no other charge, and r²SCAN+rVV10 takes HSE06's band edges.", "formation_energy_from_the_elements_in_mid_gap": {"about": "The guest comes from its element at 0 K, and any atom that it replaces returns to its own, so no compound limits their chemical potentials. The Fermi level is in the middle of HSE06's gap, and each method has its own lowest charge there. The elements have r²SCAN's structures and magnetic orders in each method, but for weak moments and moves worth under 0.05 eV, and any change that r²SCAN found in a larger supercell is added in each. Unless it's noted otherwise, the r²SCAN and rev-vdW-DF2 values are VASP's, shifted by our DFT code's difference from it on single points in r²SCAN. The HSE06 value comes from the same code and supercells as its levels, with no dispersion forces. The rev-vdW-DF2 value comes from single points in VASP on r²SCAN's structures and spins, at each charge within 0.5 eV of the lowest in r²SCAN. HSE06's and rev-vdW-DF2's formation energies haven't been checked against measurements.", "r²SCAN+rVV10": {"program": "VASP, shifted towards our DFT code", "charge": 0, "energy_eV": -1.43}, "HSE06": {"program": "our DFT code", "charge": 0, "energy_eV": -1.33, "by_charge_with_fermi_level_at_valence_band_top_eV": {"0": -1.33}}, "rev-vdW-DF2": {"program": "VASP, shifted towards our DFT code", "charge": 0, "energy_eV": -1.43}, "agreement": {"on_the_sign": "they agree", "spread_eV": 0.1, "spread_as_percent_of_the_mean_size": 7}}, "explaining_quantities": {"about": "These are for the first supercell, and the charges that came out stable, except those whose energy is only an estimate. Each functional relaxes from the last one's structure, and stops once it's predicted to gain under 8 meV more (16 in r²SCAN, after its first step), so distances may be a few hundredths of an Å off its own minimum, or still the last one's. One k-point can split bonds that should be equal, by as much as 6% for a soft centre in a narrow gap, and so a splitting of that size doesn't show a real distortion. A guest's move off its site may be false too. Orbitals are Kohn–Sham ones at the supercell's one k-point, which misses the band edges, and count from that functional's own valence-band top with no correction for the cell's charge, so they aren't transition levels. The nearest atoms needn't all be bonded.", "host_band_edges_on_r²SCAN+rVV10's_structure_with_the_mean_potentials_aligned": {"r²SCAN+rVV10": {"valence_band_top_eV": 0.0, "conduction_band_bottom_eV": 1.07}, "HSE06": {"valence_band_top_eV": -0.29, "conduction_band_bottom_eV": 1.3}}, "host_static_permittivity_in_r²SCAN_principal_values": [9.4, 9.4, 9.9], "r²SCAN+rVV10": {"moments_and_shares": "within VASP's atomic spheres", "nearest_atoms_of_the_replaced_atom_Å": {"Se": [2.64, 2.64, 2.64, 2.65]}, "by_charge": {"0": {"no_atom_moved_in_this_functional": true, "nearest_atoms_Å": {"Se": [2.59, 2.59, 2.59, 2.59]}, "guest_off_its_site_Å": 0.0, "largest_move_of_a_host_atom_Å": 0.06, "the_cell's_moment_μB": 0, "highest_filled_orbital": {"eV": -0.2, "percent_on_the_guest": 0}, "lowest_empty_orbital": {"eV": 2.16, "percent_on_the_guest": 0}}}}, "HSE06": {"moments_and_shares": "Hirshfeld's and Voronoi's, in our DFT code", "nearest_atoms_of_the_replaced_atom_Å": {"Se": [2.64, 2.64, 2.64, 2.65]}, "by_charge": {"0": {"nearest_atoms_Å": {"Se": [2.57, 2.57, 2.57, 2.58]}, "guest_off_its_site_Å": 0.01, "largest_move_of_a_host_atom_Å": 0.08, "the_cell's_moment_μB": 0, "highest_filled_orbital": {"eV": -0.22, "percent_on_the_guest": 0}, "lowest_empty_orbital": {"eV": 2.68, "percent_on_the_guest": 1}}}}, "DD-RSH-CAM": {"moments_and_shares": "Hirshfeld's and Voronoi's, in our DFT code", "nearest_atoms_of_the_replaced_atom_Å": {"Se": [2.64, 2.64, 2.64, 2.65]}, "by_charge": {"0": {"nearest_atoms_Å": {"Se": [2.56, 2.56, 2.56, 2.56]}, "guest_off_its_site_Å": 0.01, "largest_move_of_a_host_atom_Å": 0.09, "the_cell's_moment_μB": 0, "highest_filled_orbital": {"eV": -0.22, "percent_on_the_guest": 0}, "lowest_empty_orbital": {"eV": 3.21, "percent_on_the_guest": 1}}}}}, "structure": {"host": {"relaxed_in": "r²SCAN+rVV10", "relaxed_by": "our DFT code", "cell": {"a": 4.316, "c": 7.043}, "sites": [["Cd", "2b", "1/3", "2/3", 0], ["Se", "2b", "1/3", "2/3", 0.3757]], "starting_structure": "a measured one from the Crystallography Open Database"}, "defect_in_r²SCAN+rVV10": {"supercell_vectors_Å": [[8.633, 0.0, -7.043], [-4.316, 7.476, -7.043], [4.316, 7.476, 7.043]], "the_16_nearest_atoms_from_the_guest_by_charge_Å": {"0": [["Se", -2.11, -1.22, -0.86], ["Se", 0.0, 2.44, -0.86], ["Se", 2.11, -1.23, -0.86], ["Se", 0.01, 0.0, 2.59], ["Cd", -2.14, -1.24, 3.51], ["Cd", -2.15, -1.25, -3.51], ["Cd", 2.15, 3.72, 0.0], ["Cd", 0.0, 2.49, -3.51], ["Cd", 2.16, -1.25, -3.5], ["Cd", -2.15, 3.72, 0.0], ["Cd", -4.3, -0.01, 0.0], ["Cd", 4.3, -0.01, -0.01], ["Cd", 2.15, -1.25, 3.51], ["Cd", 0.01, 2.48, 3.52], ["Cd", -2.15, -3.73, -0.01], ["Cd", 2.15, -3.73, 0.0]]}}}, "notes": {"on all the methods": ["Charges from +2 to −2 were calculated, in a supercell of 48 atoms whose images lie 11.1 Å apart. There, at one mean-value k-point, away from Γ, VASP relaxed 24 defect structures with PBEsol, and then, with r²SCAN+rVV10, the best at each charge that the defect held. A relaxation stops, often at its first step in the second functional, once it is predicted to gain under 4 meV more in the first or 8 meV in the second (16 after its first step), and that gain is counted. One that runs out of steps may have up to 50 meV left. The size correction (after Kumagai and Oba) uses a static permittivity of 9.4 to 10.0 by axis. Of the structures in PBEsol, 4 began from random distortions, at a charge of 0. Where PBEsol left other forms near the best there, the lowest few were relaxed in r²SCAN+rVV10 too. That stage found no clearly lower state that is counted.", "An electron that might trap itself beside it wasn't sought.", "Only the nearest neighbours are listed, so longer bonds may be left out.", "Every value leaves out spin–orbit coupling, which in r²SCAN+rVV10 narrows the host's gap by 0.12 eV (11%).", "The host was relaxed with its symmetry kept. On a coarser k-mesh that both codes took, VASP's gap with the supercell's PAW files differs from our DFT code's in HSE06 by −0.005 eV (−0.3%), and in DD-RSH-CAM by +0.011 eV (+0.5%).", "DD-RSH-CAM's share of exact exchange comes from the electronic permittivity in r²SCAN, and wasn't made self-consistent. Fitted to the screening in the random-phase approximation on r²SCAN's bands, its inverse range is 1.19 Å⁻¹.", "The search can still miss a lower structure. In 91 settled defects of a random sample, twelve further random starting structures at each charge that they held lowered the least energy at some Fermi level by over 0.1 eV in 11, in r²SCAN's first supercell. The median of those falls was 0.4 eV (17% of the gap), and the largest 1.9 eV. Counting unstable charges too, 27 of 424 states fell by over 0.1 eV. This record's values include no such further random structures.", "To scale any error here, 0.1 eV is 6.3% of this crystal's gap in HSE06. The tests and other runs of ours that the methods' notes cite mostly used earlier builds of the programs."], "on r²SCAN+rVV10": ["Aligned by the mean electrostatic potential, HSE06's valence-band top lies 0.29 eV below r²SCAN+rVV10's, and its conduction-band bottom 0.22 eV above r²SCAN+rVV10's, whose gap is 1.07 eV with the supercell's settings. Unless it is said below, a deep level stays put while those edges move, so its depth changes by that edge's shift.", "With r²SCAN+rVV10, VASP also relaxed the states that are stable or nearly so in a larger supercell, of 96 atoms whose images lie 14.1 Å apart, and corrected them likewise. That changed their energies by 0.00 eV at 0. In that cell they and the perfect crystal were last relaxed with four k-points in place of one, which by itself changed their energies by up to 0.01 eV. The results include those changes, while the structures are the first cell's. Any other charge takes the change of the nearest one that was repeated. Counting from the valence-band top, the first cell alone gave no level in the gap.", "The defect is neutral at every Fermi level, with no level in the gap.", "At a charge of 0, it has 4 Se at 2.59 Å, where Cd had 4 Se at 2.64 Å.", "With the Fermi level at the valence-band top, the formation energy is 1.12 eV at a charge of +2. By these runs that charge is never stable, and in a larger cell the defect may not keep it.", "The chemical potentials rest on energies at 0 K in r²SCAN+rVV10, by our DFT code, of the elements, the host and any competing phases, each relaxed within its symmetry and searched for lower magnetic states in small cells. Those phases were picked from lists of known and predicted crystals by earlier calculations and learned potentials' estimates, so one may have been missed. Unmeasured cells that seem to be only the host with a little of the guest weren't counted.", "The formation energy depends only on the difference between the two chemical potentials, and other pairs may give the same."], "on HSE06": ["Our DFT code then relaxed the perfect cell and two of the defect's structures in HSE06, on the same lattice but without dispersion forces. The perfect cell's atoms hardly moved. The valence-band top and the gap of 1.58 eV are HSE06's by our DFT code for the crystal's own cell, whose atoms were relaxed likewise, but on a k-mesh and with its symmetry kept. That hardly changed the gap.", "At each structure's end our DFT code searched for a lower electronic state, with the net spin free. The atoms were held in that search, so it can miss a state that is lower only once they have moved. For the states that count it found none more than 0.03 eV lower.", "With r²SCAN+rVV10, VASP also relaxed the states that are stable or nearly so in a larger supercell, of 96 atoms whose images lie 14.1 Å apart, and corrected them likewise. That changed their energies by 0.00 eV at 0. In that cell they and the perfect crystal were last relaxed with four k-points in place of one, which by itself changed their energies by up to 0.01 eV. HSE06 wasn't run in that cell, and its energies at those charges are given the same changes. Any other charge takes the change of the nearest one that was repeated.", "The defect is neutral at every Fermi level, with no level found in the gap. No positive state was found to be stable in the gap (though the crossing (+2/0) lies only 0.38 eV inside the valence band). No negative state was found to be stable in the gap.", "Counting from the valence-band top, the study from r²SCAN+rVV10's energies, in the same gap, has no level in the gap.", "At a charge of 0, it has 4 Se at 2.57 Å, where Cd had 4 Se at 2.64 Å.", "At a charge of +2 it can rearrange, but the best such structure that was found misses being stable by 0.77 eV where it comes nearest: it has 4 Se at 2.48 to 2.61 Å, where Cd had 4 Se at 2.64 Å, and lies 0.5 Å off the site, and 2 Se atoms have moved 1.0 Å off their sites, and two Se have formed a bond of 2.40 Å.", "The defect's own relaxation in HSE06 gained 0.01 eV at +2 and 0.00 eV at 0."], "on DD-RSH-CAM": ["Our DFT code then relaxed the perfect cell and two of the defect's structures in DD-RSH-CAM, on the same lattice but without dispersion forces. The perfect cell's atoms hardly moved. The valence-band top and the gap of 2.10 eV are DD-RSH-CAM's by our DFT code for the crystal's own cell, whose atoms were relaxed likewise, but on a k-mesh and with its symmetry kept. That hardly changed the gap. DD-RSH-CAM's share of exact exchange falls from 100% at short range to 16% at long range, which is the inverse of the crystal's electronic permittivity, and is half way between at 0.4 Å.", "At each structure's end our DFT code searched for a lower electronic state, with the net spin free. The atoms were held in that search, so it can miss a state that is lower only once they have moved. For the states that count it found none more than 0.03 eV lower.", "With r²SCAN+rVV10, VASP also relaxed the states that are stable or nearly so in a larger supercell, of 96 atoms whose images lie 14.1 Å apart, and corrected them likewise. That changed their energies by 0.00 eV at 0. In that cell they and the perfect crystal were last relaxed with four k-points in place of one, which by itself changed their energies by up to 0.01 eV. DD-RSH-CAM wasn't run in that cell, and its energies at those charges are given the same changes. Any other charge takes the change of the nearest one that was repeated.", "The defect is neutral at every Fermi level, with no level found in the gap. No positive state was found to be stable in the gap (though the crossing (+2/0) lies only 0.16 eV inside the valence band). No negative state was found to be stable in the gap.", "Counting from the valence-band top, the study from r²SCAN+rVV10's energies, in HSE06's gap of 1.6 eV, has no level in the gap.", "At a charge of 0, it has 4 Se at 2.56 Å, where Cd had 4 Se at 2.64 Å.", "At a charge of +2 it can rearrange, but the best such structure that was found misses being stable by 0.32 eV where it comes nearest: it has 4 Se at 2.46 to 2.60 Å, where Cd had 4 Se at 2.64 Å, and lies 0.5 Å off the site, and 2 Se atoms have moved 1.0 Å off their sites, and two Se have formed a bond of 2.38 Å.", "The defect's own relaxation in DD-RSH-CAM gained 0.01 eV at +2 and 0.01 eV at 0."]}, "run_times": ["HSE06 single point, with a search for lower states, in our DFT code (48 atoms): 189 s on 8 vCPUs (AMD EPYC).", "HSE06 relaxation, with a search for lower states, in our DFT code, 3 runs (48 atoms): 92 to 411 s each on 8 vCPUs (AMD EPYC, Intel Xeon).", "HSE06 band edges of the host in our DFT code (4 atoms): 6 s on 16 vCPUs (AMD EPYC).", "HSE06 relaxation of the host's own cell in our DFT code (4 atoms): 55 s on 8 vCPUs (Intel Xeon).", "DD-RSH-CAM single point, with a search for lower states, in our DFT code (48 atoms): 236 s on 8 vCPUs (AMD EPYC).", "DD-RSH-CAM relaxation, with a search for lower states, in our DFT code, 3 runs (48 atoms): 107 to 675 s each on 8 vCPUs (AMD EPYC, Intel Xeon).", "DD-RSH-CAM band edges of the host in our DFT code (4 atoms): 9 s on 16 vCPUs (AMD EPYC).", "DD-RSH-CAM relaxation of the host's own cell in our DFT code (4 atoms): 51 s on 8 vCPUs (Intel Xeon).", "HSE06 single point of a reference in our DFT code, 2 runs (2 atoms): 17 s each on 8 vCPUs (AMD EPYC).", "r²SCAN+rVV10 single point, with a search for lower states, in our DFT code, 2 runs (48 atoms): 43 to 47 s each on 8 vCPUs (AMD EPYC).", "r²SCAN+rVV10 single point of a reference in our DFT code, 2 runs (2 atoms): 4 to 5 s each on 8 vCPUs (AMD EPYC, Intel Xeon)."]}